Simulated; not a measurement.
{"formula": "Ti4Ni2C", "space_group": "Fd-3m", "property": "orbital make-up of the electronic states", "method": {"name": "r²SCAN, with Löwdin's projections of the states", "program": "our DFT code", "known_error": "In our tests on 61 crystals, our DFT code and VASP agreed within 0.05 eV on a centre and 1 point on a share nine times in ten, but another choice of orbitals often changes a share by 10 to 60% of itself, and typically moves a centre by 0.1 eV, or by 0.3 for an early metal's d and 0.7 for a metal's p."}, "notes": ["Our DFT code projects the states on free atoms' orbitals, made orthogonal by Löwdin's method, and our own script averages over energy, so counts and shares are approximate.", "A shell's centre is the mean energy of the middle 80% of its filled states, over all its element's atoms, and its marks are the means around their 10% and 90% points. Its count includes its share of the bonds, so a formally empty shell has one too.", "Energies are from the Fermi level, and states are counted down to −12 eV, or −17 for Ti 3d and C 2p. A shell may have gaps between its marks, so its centre is a mean and needn't be a level. Weight in a distant band can pull a mark far out, and the centre too.", "Densities of states are of both spins, and are converged to about 5%, except beside narrow peaks and in dips. Those at the Fermi level are averaged over about 0.1 eV, so beside a steep edge they take in its tail.", "The rest of the states lies in shells that aren't named, such as most elements' outer s, or in no orbital, as between the atoms. Most metals' empty p shells aren't projected on, so their neighbours' counts and shares take in part of that weight."], "structure": {"origin_choice": 2, "cell": {"a": 11.352}, "sites": [["Ti", "16c", 0, 0, 0], ["Ti", "48f", 0.4403, 0.125, 0.125], ["Ni", "32e", 0.2093, 0.2093, 0.2093], ["C", "16d", 0.5, 0.5, 0.5]], "relaxed_in": "r²SCAN", "starting_structure": "a calculated one from the Alexandria database"}, "values": {"filled_shells": {"Ti 3d": {"electrons_per_atom": 2.9, "centre_eV": -2.06, "lower_mark_eV": -4.5, "upper_mark_eV": -0.3}, "Ni 3d": {"electrons_per_atom": 8.8, "centre_eV": -2.48, "lower_mark_eV": -3.5, "upper_mark_eV": -1.5}, "C 2p": {"electrons_per_atom": 3.4, "centre_eV": -3.48, "lower_mark_eV": -5.0, "upper_mark_eV": -1.7}}, "states_at_the_fermi_level_per_eV_per_atom": 0.87, "mean_states_per_eV_per_atom_in_ranges_from_the_fermi_level": {"−1.5 to 0 eV": 0.73, "−0.3 to 0 eV": 0.75, "0 to 0.3 eV": 1.21, "0 to 1.5 eV": 0.81}, "shares_at_the_fermi_level_percent": {"Ti 3d": 72, "Ni 3d": 20, "C 2p": 1, "the rest": 8}, "states_at_the_fermi_level_per_eV_per_atom_of_its_element": {"Ti 3d": 1.09, "Ni 3d": 0.6, "C 2p": 0.046}}, "ground_state": {"method": "r²SCAN", "program": "our DFT code", "energy_above_hull_meV_per_atom": 0, "magnetic_order": "none"}, "notes_on_the_results": {"notes": ["Within 1.5 eV of the Fermi level the density of states, per eV and atom and averaged over about 0.1 eV, is highest (1.41) at +0.25 eV. It stays above half of that from −0.13 to +0.72 eV. Within 1.5 eV of the Fermi level it is lowest (0.47) at +1.40 eV."]}, "run_times": {"this_property": ["Our DFT code, r²SCAN single point with density of states (28 atoms, 6×6×6 k-mesh, 10×10×10 k-mesh for the density of states): 21 s on 16 vCPUs (AMD EPYC)."]}}